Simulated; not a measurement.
{"formula": "NaLaSe2", "space_group": "R-3m", "property": "infrared spectrum", "method": {"name": "r²SCAN+rVV10, from the harmonic vibrations at Γ and the Born charges, with the response to a field in r²SCAN", "program": "dft", "known_error": "In our tests of r²SCAN on 200 measured infrared and Raman lines of 41 crystals, half of the frequencies were within 1.6% and nine in ten within 7%, soft ones worst, but no intensity was compared with a measurement."}, "notes": ["By symmetry, the optical modes are A1g + Eg, seen in Raman spectra alone; and 2A2u + 2Eu, seen in infrared spectra alone.", "Only a few kinds of bond are examined in naming a mode's motion, so it may also stretch others.", "The lines are at their harmonic, transverse frequencies. Stability away from Γ wasn't calculated. Intensities are areas, averaged over directions and for a mole of the formula as it's written. A relative one has the largest as 100, and is null where symmetry forbids the line. Brackets give the direction of the field that is absorbed. Only the main shares of the kinetic energy are given.", "The remaining notes are on the crystal's structure and ground state.", "The gap in r²SCAN+rVV10 is typically 20 to 30% too narrow, by our tests."], "values": {"infrared_active_lines": 4, "strongest_line_cm-1": 137, "its_intensity_km_per_mol": 666, "total_intensity_km_per_mol": 980, "highest_polar_longitudinal_frequency_cm-1": 218, "lines": [{"frequency_cm-1": 111, "symmetry": "Eu (⊥ c)", "relative_intensity": 12, "raman_active": false, "kinetic_energy": "Na 51%, La 39%"}, {"frequency_cm-1": 122, "symmetry": "Eg", "relative_intensity": null, "raman_active": true, "kinetic_energy": "Se 100%"}, {"frequency_cm-1": 137, "symmetry": "Eu (⊥ c)", "relative_intensity": 100, "raman_active": false, "kinetic_energy": "Na 42%, Se 41%, La 17%", "motion": "stretches Na–Se and La–Se"}, {"frequency_cm-1": 143, "symmetry": "A2u (∥ c)", "relative_intensity": 35, "raman_active": false, "kinetic_energy": "Na 47%, Se 38%", "motion": "stretches Na–Se"}, {"frequency_cm-1": 151, "symmetry": "A1g", "relative_intensity": null, "raman_active": true, "kinetic_energy": "Se 100%"}, {"frequency_cm-1": 184, "symmetry": "A2u (∥ c)", "relative_intensity": 0, "raman_active": false, "kinetic_energy": "Na 46%, La 42%"}]}, "structure": {"cell": {"a": 4.351, "c": 20.517}, "sites": [["Na", "3a", 0, 0, 0], ["La", "3b", 0, 0, 0.5], ["Se", "6c", 0, 0, 0.2474]], "relaxed_in": "r²SCAN+rVV10", "starting_structure": "a calculated one from the Materials Project"}, "ground_state": {"method": "r²SCAN+rVV10", "program": "dft", "energy_above_hull_meV_per_atom": 0, "magnetic_order": "none"}, "notes_on_the_results": {"notes": ["The Born charges, as means over directions and each element's atoms, are 1.27 for Na, 3.67 for La and −2.47 for Se. A line's dipole needn't follow from the mean Born charges, since their principal values run from 2.25 to 4.38 for La and from −2.75 to −1.91 for Se."]}, "run_times": {"this_property": ["r²SCAN+rVV10 finite-difference Γ-point phonons with their ground state (4 atoms, 196 k-points): 12 s on 16 vCPUs (Intel Xeon).", "r²SCAN DFPT permittivity and Born charges with their ground state (4 atoms, 196 k-points, further k-points of its own for the field's response): 28 s on 4 vCPUs (AMD EPYC).", "Together these used 5.1 vCPU-minutes."]}}